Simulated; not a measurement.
{"formula": "Cs2(HTe)(SeH)", "space_group": "Pm", "property": "spin–orbit splittings at the band edges", "method": {"name": "r²SCAN with spin–orbit coupling", "program": "dft", "known_error": "In our tests on 11 semiconductors with no atom heavier than tellurium, r²SCAN's split-off energies were typically 5% under the measured ones (in Carrier and Wei, arXiv:cond-mat/0403409), while its gaps are usually too narrow, and its spin splittings have had only one test against measurement (Sakano et al., arXiv:1205.3005)."}, "notes": ["The bands, and so the gap, were made self-consistent with spin–orbit coupling, with no atom moved.", "Coordinates of k are in the reciprocal axes of the conventional cell.", "The remaining notes are on the crystal's structure and ground state.", "The gap in r²SCAN+rVV10 is typically 20 to 30% too narrow, by our tests.", "With spin–orbit coupling a gap in r²SCAN+rVV10 is usually too narrow, so it needn't be nearer the real one than the gap without."], "values": {"r²SCAN_gap_without_the_coupling_eV": 2.85, "r²SCAN_gap_with_the_coupling_eV": 2.63, "valence_top_at": "Γ", "conduction_bottom_at": "zone-boundary point k = (0.5, 0.5, 0)", "valence_spin_splitting_meV": 0, "valence_spin_splitting_coefficient_α_eV_Å": "under 0.05", "conduction_spin_splitting_meV": 0, "conduction_spin_splitting_coefficient_α_eV_Å": 0.15}, "structure": {"cell": {"a": 4.905, "b": 5.877, "c": 7.659, "beta": 108.11}, "sites": [["Cs", "1a", 0, 0, 0], ["Cs", "1b", 0.4909, 0.5, 0.4994], ["H", "1a", 0.309, 0, 0.6617], ["H", "1b", 0.2288, 0.5, 0.8601], ["Te", "1a", 0.9916, 0, 0.4981], ["Se", "1b", 0.5071, 0.5, 0.0063]], "relaxed_in": "r²SCAN+rVV10", "starting_structure": "a calculated one from the Open Quantum Materials Database"}, "ground_state": {"method": "r²SCAN+rVV10", "program": "dft", "energy_above_hull_meV_per_atom": 61, "magnetic_order": "none"}, "notes_on_the_results": {"notes": ["Without the coupling, neither edge is a threefold level that lies clear of the other bands, so no split-off energy is given.", "Spins at the valence edge: the band's two branches lie within 1 meV of each other. Near Γ they have no splitting that is linear in k, or one with a coefficient under 0.05 eV Å. The fit gives about 0.010, which is too small to be resolved here.", "Spins at the conduction edge: the band's two branches lie within 1 meV of each other. Near the zone-boundary point k = (0.5, 0.5, 0) they part by 2αk, with a linear coefficient α of 0.15 eV Å roughly along [3 0 −1] and next to nothing across it. The spins keep mostly to one axis, along [0 1 0]. Their component along it makes up 92% of their squared length, with each direction of k weighted by its splitting squared. Rashba's pattern makes up 28% of the spins' squared length, with the same weights.", "The remaining notes are on the crystal's structure and ground state.", "The crystal's relaxation began in space group P1 with 6 atoms in the primitive cell, and ended within 0.03 Å of the higher symmetry of space group Pm."]}, "run_times": {"this_property": ["r²SCAN single point, 2 runs (6 atoms): 12 s (48 k-points) and 30 s (224 k-points) on 4 vCPUs (Intel Xeon).", "r²SCAN single point with band energies (6 atoms, 48 k-points, bands at 190 k-points): 13 s on 16 vCPUs (Intel Xeon).", "r²SCAN single point with band energies, 2 runs (6 atoms, 48 k-points): 17 s (bands at 38 k-points) and 17 s (bands at 30 k-points) on 4 vCPUs (Intel Xeon).", "r²SCAN+SOC single point with band energies (6 atoms, 48 k-points, with a search for the band edges over many further k-points): 18 s on 16 vCPUs (AMD EPYC).", "Together these used 13 vCPU-minutes."]}}